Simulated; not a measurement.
{"formula": "PbMoP2O8", "space_group": "C2/c", "property": "refractive index and optical absorption", "method": {"name": "r²SCAN+U by independent particles, moved to HSE06's gap, without excitons, local fields, phonons or spin–orbit coupling", "program": "dft", "known_error": "We have no test on magnets, and in our tests on 54 other crystals with direct gaps over 1.2 eV, it missed the refractive index measured below the gap by 3% on average."}, "notes": ["In a magnet one shift for all transitions is crude, and those within an ion's own shell, which colour many such crystals, are missing. With Pb, spin–orbit coupling could lower the edge by anything from almost nothing to about 1.2 eV, and no value from this spectrum is corrected for that. If p, d or f levels of Pb form a band edge, spin–orbit coupling mixes them, which can brighten a weak or forbidden transition, though not one that parity forbids, and can shrink the spread between polarisations.", "Spin–orbit coupling, which is left out, may change the gap and this spectrum.", "The onsets share the error of HSE06's gap. In our one test on a magnet of a 4d or 5d metal HSE06's gap was about 2 eV wider than the measured one, and in 44 magnetic insulators of 3d metals it missed by 0.7 eV on average.", "The remaining notes are on the crystal's structure and ground state.", "The gap in r²SCAN+U may be too narrow, but a U on Mo or W can also open a gap in a crystal that is really a metal.", "r²SCAN+U can choose the wrong magnetic order, or give one to a crystal that really has none."], "caution": "Some of these results are doubtful; see the notes after them.", "values": {"refractive_index_at_long_wavelengths": 2.1, "electronic_permittivity": 4.52, "refractive_index_at_589_nm": 2.44, "refractive_index_at_589_nm_by_polarisation": {"nearly perpendicular to the ab plane": 1.89, "along b": 1.9, "at 6° from a": 3.5}, "birefringence_at_long_wavelengths": 0.707, "birefringence_at_589_nm": 1.605, "abbe_number": null, "onset_of_direct_absorption_at_1_per_μm_eV": 1.89, "onset_above_band_gap_eV": 0.02, "onset_of_direct_absorption_at_10_per_μm_eV": 1.93, "direct_absorption_at_589_nm_per_μm": 12, "efficiency_of_an_ideal_solar_cell_0.5_μm_thick_by_direct_absorption_percent": 21.1}, "structure": {"cell": {"a": 14.164, "b": 14.269, "c": 6.597, "beta": 102.2}, "sites": [["Pb", "8f", 0.1258, 0.1155, 0.4587], ["Mo", "8f", 0.1332, 0.3582, 0.814], ["P", "8f", 0.1126, 0.4039, 0.3034], ["P", "8f", 0.1269, 0.1345, 0.963], ["O", "4e", 0, 0.4252, 0.25], ["O", "4e", 0, 0.6299, 0.25], ["O", "8f", 0.0447, 0.1342, 0.0824], ["O", "8f", 0.1194, 0.215, 0.8036], ["O", "8f", 0.1276, 0.0444, 0.8372], ["O", "8f", 0.1365, 0.3446, 0.4992], ["O", "8f", 0.1382, 0.3489, 0.1267], ["O", "8f", 0.1596, 0.4992, 0.3327], ["O", "8f", 0.22, 0.1488, 0.1321]], "relaxed_in": "r²SCAN+U (U = 2.7 eV on Mo)", "starting_structure": "a measured one from the Crystallography Open Database"}, "ground_state": {"method": "r²SCAN+U", "program": "dft", "energy_above_hull_meV_per_atom": 0, "magnetic_order": "antiferromagnetic"}, "notes_on_the_results": {"notes": ["Every transition is moved up by 0.54 eV, which makes the least direct gap 1.89 eV, as in HSE06. That is also its band gap, to within 0.02 eV.", "The transition across r²SCAN+U's least direct gap is forbidden or nearly so: its Kane energy 2|p|²/m is under 0.01 eV. The first transition at that point whose mean Kane energy is 1 eV or more lies 0.35 eV higher. But absorption is strong just above that gap, so the transition across the least direct gap doesn't describe the edge.", "Some polarisation reaches 1 per μm at 1.89 eV, and at 2.52 eV all of them do, a spread of 0.63 eV. The first polarisation lies nearly perpendicular to the bc plane and the last at 27° from c, 68° apart.", "Up to 9 eV, the mean ε₂, smoothed by 0.1 eV, has peaks of 7.4 at 2.2 eV, 0.45 at 3.6 eV, 0.58 at 4.4 eV and 4.1 at 8.3 eV.", "Light of 589 nm lies above the direct gap, so the index there is the real part of a complex one, which we haven't tested and which can change fast with the wavelength. The mean index doesn't rise from 656 nm to 486, where it is 3.03 and 1.41, so it has no Abbe number.", "The mean indices, the absorption, its onsets and the efficiency are from n and k averaged over the three principal polarisations, whose permittivities are the eigenvalues of the complex tensor. The electronic permittivity is the mean of those eigenvalues in the static limit, and so needn't be the mean index squared. At 589 nm the three polarisations have indices of 1.90, 1.91 and 3.49, and coefficients 4πk/λ of 0.68, 0.29 and 36 per μm. The onsets that are given for single polarisations are for linear ones, which needn't be these. Where the polarisations differ much, a real film or powder can be far from their mean, depending on its grains' size and orientation.", "Sunlight (AM1.5G) offers 17.6 mA/cm² above the band gap of 1.87 eV, of which a film 500 nm thick on a mirror, with no reflection at its front, absorbs 14.6. With only the radiative loss of a perfect absorber with that gap, a film's efficiency would be 21.1%.", "At photon energies where a polarisation has a negative ε₁ and an ε₂ under 0.05, it reflects light and hardly absorbs it, so its k counts as zero in the absorption, the onsets and the efficiency. That holds for a uniform film, and for these smeared lines, which have no far tails. Lines with tails could absorb much of that light, and so could a film of very fine grains, unless all three ε₁ are negative. Counting that k would raise the efficiency from 21.1 to 22.7%. Part of the solar current comes from photon energies at which a polarisation has a negative ε₁, and a flat face would reflect over 90% of its light. Leaving those k out would lower the efficiency from 21.1 to 18.6%.", "HSE06 can hold up moments and open a false gap in a compound of a 4d or 5d metal that is really a metal, as many ruthenates and molybdates are."]}, "run_times": {"this_property": ["HSE06 single point with band energies (96 atoms, 4 k-points, bands at 1 k-point, spin-polarised): 2.2 min on 32 vCPUs (AMD EPYC).", "r²SCAN+U single point with independent-particle optics (96 atoms, 40 k-points, 663 bands, k·p interpolation between the k-points, spin-polarised): 7.7 min on 16 vCPUs (AMD EPYC).", "r²SCAN+U single point with independent-particle optics (96 atoms, 40 k-points, 1 k-point for the optics, 160 empty bands, spin-polarised): 6.8 min on 16 vCPUs (AMD EPYC).", "Together these used 5.1 vCPU-hours."]}}